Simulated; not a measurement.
{"formula": "HfP2", "space_group": "P4/nmm", "property": "plasma frequency and Fermi velocity", "method": {"name": "r²SCAN", "program": "The DFT code and BoltzTraP2 26.3.1", "known_error": "In our tests on 28 metals, its plasma frequencies missed the measured ones by 13% in the median and were mostly too high, most of all in the magnets Fe and FeSn, at 1.7 and 2.6 times the measured."}, "notes": ["BoltzTraP2 interpolated the bands from 1260 irreducible k-points. The sums over the Fermi surface are at 300 K, without spin–orbit coupling. The plasma frequency is Drude's, unscreened. All electrons are taken to have one mean free path λ, which isn't calculated. Correlations that make electrons heavier are left out."], "caution": "The crystal's structure or ground state is in some doubt; see the notes after the results.", "structure": {"origin_choice": 2, "cell": {"a": 3.541, "c": 7.87}, "sites": [["Hf", "2c", 0.25, 0.25, 0.2675], ["P", "2a", 0.75, 0.25, 0], ["P", "2c", 0.25, 0.25, 0.6154]], "relaxed_in": "r²SCAN", "starting_structure": "a calculated one from the Alexandria database"}, "values": {"plasma_frequency_eV": 5.21, "rms_fermi_velocity_1e5_m_per_s": 7.33, "resistivity_times_mean_free_path_1e-16_ohm_m2": 14.7, "lowest_plasma_frequency_eV": 2.42, "highest_plasma_frequency_eV": 6.15, "resistivity_times_mean_free_path_along_best_axis_1e-16_ohm_m2": 11.1, "resistivity_times_mean_free_path_along_worst_axis_1e-16_ohm_m2": 43.0}, "ground_state": {"method": "r²SCAN", "program": "dft", "energy_above_hull_meV_per_atom": 39, "magnetic_order": "none"}, "notes_on_the_results": {"notes": ["The plasma frequency is 6.15 eV in the ab plane and 2.42 along c, with a root mean square of 5.21. On their own k-mesh, these sums have 0.32 states per eV and atom at the Fermi level.", "The resistivity times λ is 11.1 × 10⁻¹⁶ Ω m² in the ab plane and 43.0 along c, with a harmonic mean of 14.7.", "The remaining notes are on the crystal's structure and ground state.", "The crystal lies 39 meV per atom above another structure of this formula, one from Alexandria in space group I4/mcm.", "Another structure of this formula, one from the Materials Project in space group Pnma, lies 33 meV per atom below the crystal."]}, "run_times": {"this_property": ["r²SCAN single point with band energies, 5 runs (6 atoms, 432 k-points): from 12 s (bands at 84 k-points) to 29 s (bands at 320 k-points) on 4 vCPUs (Intel Xeon), summing to 1.8 min.", "r²SCAN single point with band energies, 2 runs (6 atoms, 432 k-points): 9 s (bands at 476 k-points) and 13 s (bands at 1,260 k-points) on 16 vCPUs (Intel Xeon).", "BoltzTraP2, band interpolation and Boltzmann transport, 4 runs (6 atoms, 5 bands): from 6 s (84 irreducible k-points) to 13 s (1,260 irreducible k-points) on 4 vCPUs (AMD EPYC), summing to 32 s.", "Together these used 15 vCPU-minutes."]}}